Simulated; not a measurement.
{"formula": "Sr3(PO4)2", "space_group": "R-3m", "property": "large polarons", "method": {"name": "r²SCAN, by Fröhlich's model and Feynman's solution of it, from the band masses, the Born charges and the vibrations at Γ", "program": "dft", "known_error": "In our tests on six simple semiconductors and halides, the electrons' coupling lay within 20% of the value that follows from measurements in five (listed by Devreese, arXiv:cond-mat/0004497) and was half of it in CuCl (whose measured phonon we took from memory), and holes, edges of d or f bands and compounds of Pb, Bi or Po weren't tested."}, "notes": ["Masses are in electron masses, at the polar phonons' energy from each band edge, and α is the Fröhlich coupling. The model leaves out short-range forces, which can trap a carrier whatever its α.", "Here k is in the reciprocal vectors of the cell that is given.", "The remaining notes are on the crystal's structure and ground state.", "The gap in r²SCAN is typically 20 to 30% too narrow, by our tests."], "values": {"electron_frohlich_coupling": 3.44, "electron_polaron_binding_meV": 159, "electron_polaron_mass_m_e": 0.98, "hole_frohlich_coupling": 8.59, "hole_polaron_binding_meV": null, "hole_polaron_mass_m_e": null, "mean_longitudinal_polar_phonon_meV": 44}, "structure": {"cell": {"a": 5.391, "c": 19.822}, "sites": [["Sr", "3a", 0, 0, 0], ["Sr", "6c", 0, 0, 0.2066], ["P", "6c", 0, 0, 0.4067], ["O", "6c", 0, 0, 0.3294], ["O", "18h", 0.156, 0.844, 0.5668]], "relaxed_in": "r²SCAN", "starting_structure": "a measured one from the Crystallography Open Database"}, "ground_state": {"method": "r²SCAN", "program": "dft", "energy_above_hull_meV_per_atom": 0, "magnetic_order": "none"}, "notes_on_the_results": {"notes": ["ε∞ is 2.96 and ε₀ is 15.9, and 1/ε∞ − 1/ε₀, as a mean over directions, is 0.271. The longitudinal polar modes that screen most lie between 20 and 138 meV. One mean stands for them only roughly.", "Electrons, at Γ: the conductivity mass is 0.46, and α uses ⟨√m⟩² = 0.46. Summed over the polar modes, α is 3.44, and with a mean phonon of 44 meV the length √(ħ/2mω) is 13.8 Å. The polaron is bound by 159 meV, and its mass is 0.98.", "Holes, at the zone-boundary point k = (0, 0, 1.5): the conductivity mass is 2.7, and α uses ⟨√m⟩² = 2.7, over 2 bands. Summed over the polar modes, α is 8.59, and with a mean phonon of 43 meV the length √(ħ/2mω) is 5.7 Å. The polaron is bound by 465 meV, and its mass is 310. With the band's anisotropy, the coupling is taken to add to the polaron's mass as α = 10.07 would in a round band. The bands' mixing, which is left out, would make the polaron heavier. By direction and band, the masses run from about 1.2 to 8.2 or more, so one mass stands for them only roughly. The polaron's binding and mass count as no value, since so strongly coupled a carrier may well trap itself and hop, which a large polaron's model doesn't describe."]}, "run_times": {"this_property": ["r²SCAN DFPT Γ-point phonons, permittivity and Born charges with their ground state (13 atoms, 108 k-points): 92 s on 16 vCPUs (AMD EPYC).", "r²SCAN single point with band energies, 4 runs (13 atoms, 108 k-points): from 10 s (bands at 56 k-points) to 10 s (bands at 15 k-points) on 4 vCPUs, summing to 40 s.", "Together these used 27 vCPU-minutes."]}}